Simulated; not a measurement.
{"material": "α-In₂Se₃-type In₂S₃ (fourfold side down) on α-In₂Se₃-type In₂S₃ (fourfold side up), antiparallel, at −2% biaxial strain", "series": ["α-In₂Se₃-type In₂S₃ (fourfold side down) on α-In₂Se₃-type In₂S₃ (fourfold side up), antiparallel: the biaxial strain changes"], "method": "Plane-wave PAW DFT in VASP, with static nuclei and a dipole correction, for a free-standing stack. It's relaxed in r²SCAN+rVV10 at 380 eV and 12×12 k-points, and again in each of rev-vdW-DF2, optB86b-vdW and LDA, on that method's own lattice. The lattice is the lone layer's, with the stated strain (positive is tensile). HSE06-D3(BJ) gives single points on the r²SCAN+rVV10 structures, at 350 eV and 6×6 k-points. Levels are generalised Kohn–Sham ones, on the mesh and the lines of symmetry, or for HSE06 on its mesh and at the main method's edges and valleys. Spin–orbit coupling is left out unless it's named, and starts with spin were tried in r²SCAN+rVV10. Each layer's type of structure is assumed, and it may never have been made in that form. The whole upper layer is shifted along the cell's long diagonal, and at each shift only its mean place in the plane is held. Each stacking keeps its symmetry, which in the hollows is threefold. Barriers and stresses are read from a Fourier series through those energies and slopes. Real bilayers switch by moving their walls, so the barrier gives no coercive field. The FFT grids are set by hand, so that compared runs share them, and VASP warns wherever one is under its accurate size.", "definitions": "In the eclipsed stacking the facing anions lie over each other, and the hollow ones are a third and two thirds of the cell's long diagonal from it. A stacking's letters are its planes' sites from the bottom, with capitals for the anions and a space between layers. Two layers are parallel if the sites run the same way from the first plane of each to its second. The binding energy is against the layers alone on the same lattice, per area of one interface, and a spacing is between the facing planes of atoms. The potential's step is the electrostatic potential in the vacuum above less that below, and so is positive where the dipole points up. An electron's vacuum level is that much higher below than above. The polarisation is the dipole per area, which is ε₀ times the step. The moved electrons are those that cross the middle of a gap as the layers are put together.", "known_errors": ["Against measurements, r²SCAN+rVV10's mean absolute error, as a share of their mean, is 16% for the steps of BN's and four dichalcogenides' parallel stacks of 2 to 6 layers (chiefly Wang et al., arXiv:2108.07659, and Cao et al., arXiv:2407.20303; 14 values, mostly too low; 18% in changes between like cases, with 13 of 16 the right way; mark met); 2.8% for a BN bilayer's steps up to 1.7 GPa (arXiv:2609.30491; 5 values, mostly too high; 13% in changes between like cases, with 10 of 10 the right way; mark met); 6% for the splittings at K between the layers of WSe₂ (2 values; 36% in changes between like cases, with 1 of 1 the right way; mark met); 7% for bilayers' shear modes (10 values, mostly too low; 29% in changes between like cases, with 4 of 4 the right way; mark met); 6% for their breathing modes (7 values, mostly too low; 48% in changes between like cases, with 5 of 5 the right way; mark met); 51% for a shear wall's width in WS₂ (Weston et al., arXiv:1911.12664, who don't define it; 1 value, too high; mark missed); 0.3% for hexagonal layers' lattice constants, against their bulk crystals' (11 values, mostly too high; 2.2% in changes between like cases, with 53 of 53 the right way; mark met); 1.6% for the distances between layers' middles, against their bulk crystals' (13 values, mostly too high; 3.4% in changes between like cases, with 67 of 67 the right way; mark met). The marks are our own, and were set beforehand.", "Barriers and binding energies weren't checked against measurements. In an early sample of these bilayers, the bridge's energy differs from the RPA's by 6% (40 cases, and 30% at worst) in r²SCAN+rVV10, and by 77% (40 cases, mostly above, and 124% at worst) in HSE06-D3(BJ). Neither the RPA nor HSE06-D3(BJ) has its own spacings, on which that energy depends steeply.", "The LDA has no long-range dispersion. Its binding energies in an early sample of bilayers differ from r²SCAN+rVV10's by 34% (144 cases, mostly below, and 50% at worst).", "In an early sample, Quantum ESPRESSO differs from VASP by 7% (47 cases, mostly below, and at worst −9.9 against +1.9 mV) in the step, and 11% (56 cases, mostly below, and 18% at worst) in the bridge's energy. Each such percentage is the sum of the differences' sizes over the sum of the values'. A later case can differ by more than the sample's worst.", "A Janus layer's own step differs between the codes through Quantum ESPRESSO's potentials, which were made for PBE. In one MoSSe layer its step is 11% under VASP's with PseudoDojo's and 5% over with SG15's, while harder potentials move VASP's by under 2%.", "Band edges and gaps weren't checked against measurements. These methods' gaps, HSE06's included, are usually under a free layer's quasiparticle gap.", "Sliding needn't be the easiest way out of a hollow, since a layer of this type can also change into its β form. "], "doubts": ["Some of these results are doubtful; see the notes after them."], "layers_from_the_bottom": [{"layer": "α-In₂Se₃-type In₂S₃ (fourfold side up)", "structure": "of α-In₂Se₃'s type", "r²SCAN+rVV10": {"own_lattice_constant_A": 3.868, "strain_percent": -2.0, "size_of_its_own_step_V": 1.672}}, {"layer": "α-In₂Se₃-type In₂S₃ (fourfold side down)", "structure": "of α-In₂Se₃'s type", "r²SCAN+rVV10": {"own_lattice_constant_A": 3.868, "strain_percent": -2.0, "size_of_its_own_step_V": 1.672}}], "symmetry": "The two hollow stackings are each other's mirror images, with the same energy and opposite dipoles. So only the first is listed, and the bridge and the eclipsed stacking have no vertical dipole.", "lattice_constant_A": {"r²SCAN+rVV10": 3.79, "rev-vdW-DF2": 3.813, "optB86b-vdW": 3.805, "LDA": 3.748}, "binding_energy_in_the_lower_hollow_meV_per_A2": {"r²SCAN+rVV10": 15.51, "LDA": 9.05}, "stackings": {"first hollow": {"sites": "AcBbA BcCaB", "spacing_A": {"r²SCAN+rVV10": 3.06, "rev-vdW-DF2": 2.999, "optB86b-vdW": 2.999, "LDA": 2.867}, "potential's_step_mV": {"r²SCAN+rVV10": 8.7, "rev-vdW-DF2": -0.1, "optB86b-vdW": 0.3, "LDA": -1.9, "HSE06-D3(BJ)": 10.2}, "upward_force_left_on_the_upper_layer_eV_per_A_per_cell": {"HSE06-D3(BJ)": -0.074}, "electrons_moved_up_1e12_per_cm2": {"r²SCAN+rVV10": [0.13]}, "rise_of_the_mean_potential_at_the_atoms_between_the_layers_mV": {"r²SCAN+rVV10": 7.8, "rev-vdW-DF2": -0.4, "rev-vdW-DF2 with spin–orbit coupling": -0.6, "optB86b-vdW": 0.3, "LDA": -4.2, "HSE06": 10.0}, "shear_mode_of_rigid_layers_per_cm": {"r²SCAN+rVV10": 13.9, "rev-vdW-DF2": 13.7, "optB86b-vdW": 13.8, "LDA": 14.5}, "breathing_mode_of_rigid_layers_per_cm": {"r²SCAN+rVV10": 25.1, "rev-vdW-DF2": 24.7, "optB86b-vdW": 24.9, "LDA": 25.5}, "gap_eV": {"r²SCAN+rVV10": 1.42, "rev-vdW-DF2": 0.927, "rev-vdW-DF2 with spin–orbit coupling": 0.911, "optB86b-vdW": 0.96, "LDA": 0.934, "HSE06": 1.888}, "valence_and_conduction_edges_against_the_vacuum_above_eV": {"r²SCAN+rVV10": [-7.286, -5.865], "rev-vdW-DF2": [-7.085, -6.158], "rev-vdW-DF2 with spin–orbit coupling": [-7.066, -6.155], "optB86b-vdW": [-7.047, -6.086], "LDA": [-7.042, -6.108], "HSE06": [-7.622, -5.734]}, "their_places": {"r²SCAN+rVV10": ["0.12 of the way from Γ to M, with 100% and 0% on the layers from the bottom", "Γ, with 48% and 52% on the layers from the bottom"], "rev-vdW-DF2 with spin–orbit coupling": ["Γ, with 8% and 92% on the layers from the bottom", "Γ, with 49% and 51% on the layers from the bottom"], "HSE06": ["0.12 of the way from Γ to M, with 100% and 0% on the layers from the bottom", "Γ, with 48% and 52% on the layers from the bottom"]}}, "bridge": {"sites": "midway between the hollows", "energy_over_the_first_hollow_meV_per_cell": {"r²SCAN+rVV10": 17.11, "LDA": 17.33, "HSE06-D3(BJ)": 24.78}, "spacing_A": {"r²SCAN+rVV10": 3.185, "LDA": 3.005}, "upward_force_left_on_the_upper_layer_eV_per_A_per_cell": {"HSE06-D3(BJ)": -0.076}}, "eclipsed": {"sites": "AcBbA AbBcA", "energy_over_the_first_hollow_meV_per_cell": {"r²SCAN+rVV10": 79.62, "optB86b-vdW": 82.56, "LDA": 67.76, "HSE06-D3(BJ)": 118.14}, "spacing_A": {"r²SCAN+rVV10": 3.761, "rev-vdW-DF2": 3.689, "optB86b-vdW": 3.681, "LDA": 3.639}, "upward_force_left_on_the_upper_layer_eV_per_A_per_cell": {"HSE06-D3(BJ)": -0.07}}}, "sliding_between_the_hollows": {"change_in_the_step_from_the_first_to_the_second_mV": {"r²SCAN+rVV10": -17.3, "rev-vdW-DF2": 0.2, "optB86b-vdW": -0.7, "LDA": 3.8, "HSE06-D3(BJ)": -20.5}, "half_the_change_in_polarisation_pC_per_m": {"r²SCAN+rVV10": 0.077, "rev-vdW-DF2": 0.001, "optB86b-vdW": 0.003, "LDA": 0.017, "HSE06-D3(BJ)": 0.091}, "methods_agree_on_that_change's_sign": "no", "barrier_from_the_lower_hollow_meV_per_cell": {"r²SCAN+rVV10": 17.11, "LDA": 17.33}, "barrier_from_the_lower_hollow_meV_per_A2": {"r²SCAN+rVV10": 1.375, "LDA": 1.424}, "largest_shear_stress_out_of_the_lower_hollow_MPa": {"r²SCAN+rVV10": 329.0, "optB86b-vdW": 322.0, "LDA": 339.0}}, "lone_wall_between_opposite_domains": {"model": "These are worked out from each method's sliding curve and the layer's stiffness, by the continuum Frenkel–Kontorova model of two flat sheets that share the strain, and not from a cell with a wall in it. A shear wall runs along the slip, and a tensile one across it. The width is the slip over its steepest gradient.", "layer's_C11_and_C12_N_per_m": {"r²SCAN+rVV10": [96.1, 42.0], "rev-vdW-DF2": [85.8, 36.1], "optB86b-vdW": [86.3, 37.5], "LDA": [92.4, 40.2]}, "shear_wall's_energy_eV_per_nm": {"r²SCAN+rVV10": 0.651, "rev-vdW-DF2": 0.628, "optB86b-vdW": 0.625, "LDA": 0.664}, "shear_wall's_width_nm": {"r²SCAN+rVV10": 3.84, "rev-vdW-DF2": 3.71, "optB86b-vdW": 3.63, "LDA": 3.66}, "tensile_wall's_energy_eV_per_nm": {"r²SCAN+rVV10": 1.226, "rev-vdW-DF2": 1.168, "optB86b-vdW": 1.175, "LDA": 1.248}, "tensile_wall's_width_nm": {"r²SCAN+rVV10": 7.23, "rev-vdW-DF2": 6.89, "optB86b-vdW": 6.83, "LDA": 6.89}}, "r²SCAN+rVV10_along_the_long_diagonal": {"shift_from_the_eclipsed_stacking_A": [0.0, 2.188, 2.735, 3.282], "energy_meV_per_cell": [79.62, 0.0, 7.94, 17.11], "spacing_A": [3.761, 3.06, 3.106, 3.185], "potential's_step_mV": [0.0, 8.7, 7.4, 0.0]}, "r²SCAN+rVV10_structure_in_the_first_hollow": {"cell_A": [[3.2825, -1.8951, 0.0], [3.2825, 1.8951, 0.0], [0.0, 0.0, 31.0]], "fractional_positions": {"S": "0.0000 0.0000 0.2421; 0.3333 0.3333 0.3354; 0.0000 0.0000 0.4506; 0.3333 0.3333 0.5494; 0.6667 0.6667 0.6646; 0.3333 0.3333 0.7579", "In": "0.6667 0.6667 0.2822; 0.3333 0.3333 0.4122; 0.6667 0.6667 0.5878; 0.0000 0.0000 0.7178"}}, "notes_on_the_results": {"doubts": ["A layer's own planes slip into another stacking at these shifts from the eclipsed one, with these energies a cell over the first hollow: in r²SCAN+rVV10 at 1.1 Å (−88 meV); in rev-vdW-DF2 at 1.1 Å (−90 meV); in optB86b-vdW at 1.1 Å (−105 meV); in LDA at 1.1 Å (−107 meV). Holding its mean place shears it, which can set that off. Those points are left out below, and where one lies between the hollows no barrier, stress or wall is given. In the hollows the layers may keep their form only by symmetry."]}, "run_times": ["r²SCAN+rVV10 relaxation in VASP, 4 runs (5 atoms): 184 to 318 s each on 8 vCPUs (AMD EPYC, Intel Xeon).", "r²SCAN+rVV10 relaxation in VASP, 10 runs (5 to 10 atoms): 411 to 2,171 s each on 16 vCPUs (AMD EPYC, Intel Xeon).", "r²SCAN+rVV10 single point and bands in VASP (10 atoms): 311 s on 16 vCPUs (Intel Xeon).", "r²SCAN+rVV10 single points in VASP (10 atoms): 557 s on 16 vCPUs (Intel Xeon).", "rev-vdW-DF2 relaxation in VASP, 7 runs (5 to 10 atoms): 103 to 392 s each on 8 vCPUs (AMD EPYC).", "rev-vdW-DF2 relaxation in VASP, 4 runs (10 atoms): 336 to 1,910 s each on 16 vCPUs (AMD EPYC, Intel Xeon).", "rev-vdW-DF2 single point and bands in VASP (10 atoms): 222 s on 16 vCPUs (AMD EPYC).", "rev-vdW-DF2 single point and bands with spin–orbit coupling in VASP (10 atoms): 314 s on 32 vCPUs (AMD EPYC).", "rev-vdW-DF2 single points in VASP (10 atoms): 386 s on 8 vCPUs (AMD EPYC).", "optB86b-vdW relaxation in VASP, 7 runs (5 to 10 atoms): 82 to 519 s each on 8 vCPUs (AMD EPYC, Intel Xeon).", "optB86b-vdW relaxation in VASP, 4 runs (10 atoms): 416 to 1,872 s each on 16 vCPUs (AMD EPYC, Intel Xeon).", "optB86b-vdW single point and bands in VASP (10 atoms): 224 s on 16 vCPUs (AMD EPYC).", "optB86b-vdW single points in VASP (10 atoms): 728 s on 8 vCPUs (AMD EPYC).", "LDA relaxation in VASP, 7 runs (5 to 10 atoms): 59 to 227 s each on 8 vCPUs (AMD EPYC, Intel Xeon).", "LDA relaxation in VASP, 4 runs (10 atoms): 522 to 2,049 s each on 16 vCPUs (AMD EPYC).", "LDA single point and bands in VASP (10 atoms): 193 s on 16 vCPUs (AMD EPYC).", "LDA single points in VASP (10 atoms): 717 s on 8 vCPUs (AMD EPYC).", "HSE06-D3(BJ) single point in VASP, 3 runs (10 atoms): 1,374 to 2,671 s each on 32 vCPUs (AMD EPYC, Intel Xeon).", "r²SCAN+rVV10 single points with spin in VASP (10 atoms): 827 s on 16 vCPUs (AMD EPYC).", "r²SCAN+rVV10 single points of the layers, together and alone, in VASP (10 atoms): 281 s on 16 vCPUs (AMD EPYC)."]}